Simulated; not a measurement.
{"formula": "Rb2U2PuTe6", "space_group": "C2/m", "property": "magnetic ordering temperature, exchange couplings and magnons", "method": {"name": "r²SCAN linear response, with a classical Monte Carlo", "program": "The DFT code and UppASD 6.0.2", "known_error": "Our tests had too few crystals with such spins to give its error."}, "notes": ["Because of the f moments of Pu and U, none of the figures below is given as a value.", "The spins are turned slightly, with all the electrons free to relax, and the energy is mapped on E = −Σ J e·e over pairs of unit vectors, so a positive J favours parallel spins.", "The response is on a k-mesh of 147 points, with 232 empty bands and a smearing of 0.1 eV.", "The Curie–Weiss temperature is much rougher than an ordering temperature, and can have the wrong sign where couplings compete.", "The remaining notes are on the crystal's structure and ground state.", "A partly filled 5f shell has several states in r²SCAN, and a calculation can end in one that is up to 0.1 eV per atom above the lowest, with another gap and another ranking of the magnetic orders.", "The ground state's moments on uranium and plutonium are the spins alone, without the orbital moments that spin–orbit coupling brings. The real moments on uranium and plutonium, and their order, may be quite different, or they may vanish.", "r²SCAN+rVV10 can choose the wrong magnetic order, or give one to a crystal that really has none."], "caution": "Some of these results are doubtful; see the notes after them.", "values": {"neel_temperature_K": null}, "structure": {"cell": {"a": 7.878, "b": 13.459, "c": 8.931, "beta": 106.79}, "sites": [["Rb", "4g", 0, 0.1655, 0], ["U", "4h", 0, 0.3326, 0.5], ["Pu", "2c", 0, 0, 0.5], ["Te", "4i", 0.2731, 0, 0.2988], ["Te", "8j", 0.2353, 0.1677, 0.7036]], "relaxed_in": "r²SCAN+rVV10", "starting_structure": "a calculated one from the Alexandria database"}, "ground_state": {"method": "r²SCAN+rVV10", "program": "dft", "energy_above_hull_meV_per_atom": 26, "magnetic_order": "antiferromagnetic"}, "notes_on_the_results": {"notes": ["In this calculation it is an insulator, with a gap of 0.13 eV. That is judged on a k-mesh, between whose points so narrow a gap may close. Its spins are U 2.50 and Pu 5.00 μB, with what they induce around them. Spin–orbit coupling is left out, and the functional describes the f moments of Pu and U badly, so what follows may be far from the truth.", "The chief couplings in meV, each with the first atom's number of such neighbours and how their spins lie: U–Pu +6.8 (1 at 4.48 Å, parallel), +4.4 (2 at 4.54 Å, parallel); U–U +33.8 (1 at 4.51 Å, parallel), +10.1 (2 at 4.52 Å, parallel), +0.6 (1 at 8.94 Å, parallel), 0.0 (4 at 8.94 Å, opposed).", "All of one atom's couplings add up to: U +70.6, Pu +31.8 meV. In such a sum each counts as positive where it favours this order. The model fades them out between 7 and 14 Å, and each sum is of the faded ones, though the chief couplings are given whole.", "In the model this order is stable against every small turn, so no spiral, canting or other order lies lower.", "In a classical Monte Carlo (UppASD) it orders at 94 K, against 242 K in mean field. In one direction its order has next to no stiffness, since its layers or chains are hardly coupled or since couplings cancel, and a lone layer or chain of such spins never quite orders. So the Monte Carlo's figure is only an estimate: the temperature at which the order spreads across the finite sample that was simulated, or across one of its layers. Whether and where the real crystal orders would depend on its anisotropy and on quantum fluctuations, which are left out. The Curie–Weiss temperature is +152 K for these classical spins.", "Magnons, by UppASD's linear spin-wave theory without anisotropy: their band is 101 meV wide, and a softer mode lies below the long waves, so no speed is given for them.", "With the same couplings, quantum spins that all had one S would have mean-field and Curie–Weiss temperatures (S + 1)/S times as large as these classical ones. But the model's moments differ in size, and if the real spins do too, no such factor holds.", "The remaining notes are on the crystal's structure and ground state.", "Relaxing the crystal in its magnetic order failed or led to another order, so its structure is not its own minimum.", "The ground state's band edges weren't searched for again with spin–orbit coupling, so its gap with that may be too wide.", "In r²SCAN+rVV10, a gap as narrow as this crystal's is often half the real one, or less."]}, "run_times": {"this_property": ["r²SCAN single point (22 atoms, 24 k-points, spin-polarised, light settings): 92 s on 16 vCPUs (Intel Xeon).", "r²SCAN single point with exchange couplings (22 atoms, 147 k-points, spin-polarised): 3.1 h on 32 vCPUs (Intel Xeon).", "UppASD, classical Heisenberg Monte Carlo temperature scan with the model's ground state and spin waves (6 spins and 234 couplings per cell, supercells of some thousands of spins): 83 s on 16 vCPUs (AMD EPYC).", "Together these used 99 vCPU-hours."]}}